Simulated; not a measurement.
{"formula": "LaY5Cu4", "space_group": "P4/mmm", "property": "plasma frequency and Fermi velocity", "method": {"name": "r²SCAN", "program": "The DFT code and BoltzTraP2 26.3.1", "known_error": "In our tests on 28 metals, its plasma frequencies missed the measured ones by 13% in the median and were mostly too high, most of all in the magnets Fe and FeSn, at 1.7 and 2.6 times the measured."}, "notes": ["BoltzTraP2 interpolated the bands from 108 irreducible k-points. The sums over the Fermi surface are at 300 K, without spin–orbit coupling. The plasma frequency is Drude's, unscreened. All electrons are taken to have one mean free path λ, which isn't calculated. Correlations that make electrons heavier are left out."], "values": {"plasma_frequency_eV": 3.95, "rms_fermi_velocity_1e5_m_per_s": 4.3, "resistivity_times_mean_free_path_1e-16_ohm_m2": 14.5, "lowest_plasma_frequency_eV": 2.65, "highest_plasma_frequency_eV": 4.46, "resistivity_times_mean_free_path_along_best_axis_1e-16_ohm_m2": 11.2, "resistivity_times_mean_free_path_along_worst_axis_1e-16_ohm_m2": 35.0}, "structure": {"cell": {"a": 3.48, "c": 19.586}, "sites": [["La", "1a", 0, 0, 0], ["Y", "1d", 0.5, 0.5, 0.5], ["Y", "2h", 0.5, 0.5, 0.1499], ["Y", "2h", 0.5, 0.5, 0.3239], ["Cu", "2g", 0, 0, 0.2338], ["Cu", "2g", 0, 0, 0.4127]], "relaxed_in": "r²SCAN", "starting_structure": "a calculated one from the Alexandria database"}, "ground_state": {"method": "r²SCAN", "program": "dft", "energy_above_hull_meV_per_atom": 31, "magnetic_order": "none"}, "notes_on_the_results": {"notes": ["The plasma frequency is 4.46 eV in the ab plane and 2.65 along c, with a root mean square of 3.95. On their own k-mesh, these sums have 0.77 states per eV and atom at the Fermi level.", "The resistivity times λ is 11.2 × 10⁻¹⁶ Ω m² in the ab plane and 35.0 along c, with a harmonic mean of 14.5."]}, "run_times": {"this_property": ["r²SCAN single point with band energies (10 atoms, 196 k-points, bands at 56 k-points): 27 s on 4 vCPUs (AMD EPYC).", "r²SCAN single point with band energies, 2 runs (10 atoms, 196 k-points): 11 s (bands at 108 k-points) and 24 s (bands at 320 k-points) on 16 vCPUs (AMD EPYC).", "BoltzTraP2, band interpolation and Boltzmann transport, 2 runs (10 atoms): 4 s (9 bands, 56 irreducible k-points) and 5 s (10 bands, 108 irreducible k-points) on 4 vCPUs (AMD EPYC).", "Together these used 12 vCPU-minutes."]}}